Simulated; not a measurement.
{"formula": "Ba3Fe2ScO9", "space_group": "P-3m1", "property": "band gap", "method": {"name": "HSE06, without phonons or spin–orbit coupling", "program": "dft", "known_error": "In our tests HSE06 and r²SCAN disagreed on which magnets are half-metals, as on Co₂MnSi and Co₂FeSi, and we have no test of one spin's gap against measurement."}, "notes": ["HSE06 exaggerates a metal's splitting of the spins, and can make a half-metal of one that really has no such gap, or no moments.", "The calculation keeps the crystal's symmetry, so it could miss a gap that needs orbitals or charges to order, or atoms to pair.", "The remaining notes are on the crystal's structure and ground state.", "r²SCAN+U can choose the wrong magnetic order, or give one to a crystal that really has none."], "caution": "The crystal's structure or ground state is in some doubt; see the notes after the results.", "structure": {"cell": {"a": 5.668, "c": 6.929}, "sites": [["Ba", "1a", 0, 0, 0], ["Ba", "2d", "1/3", "2/3", 0.3281], ["Fe", "2d", "1/3", "2/3", 0.8315], ["Sc", "1b", 0, 0, 0.5], ["O", "3e", 0.5, 0, 0], ["O", "6i", 0.1738, 0.8262, 0.6769]], "relaxed_in": "r²SCAN+U (U = 2.5 eV on Fe)", "starting_structure": "a calculated one from the Alexandria database"}, "values": {"band_gap_eV": 0.0, "gap_of_one_spin_eV": 2.5, "sizes_of_the_largest_moments_within_atomic_spheres_μB": {"Fe": 3.33, "O": 0.11}}, "ground_state": {"method": "r²SCAN+U", "program": "dft", "energy_above_hull_meV_per_atom": 37, "band_gap_eV": 0.0, "magnetic_order": "ferromagnetic"}, "notes_on_the_results": {"notes": ["It is a half-metal in HSE06: the minority spin has a gap of 2.50 eV, with the Fermi level about 0.4 eV above the gap's lower edge.", "In r²SCAN+U it isn't a half-metal.", "The remaining notes are on the crystal's structure and ground state.", "The crystal comes out as a metal with its U, which suits insulators: a U favours moments, and an order of charges or orbitals that would open a gap can be missed."]}, "run_times": {"this_property": ["HSE06 single point with band energies, 2 runs (15 atoms, 100 k-points, bands at 7 k-points, spin-polarised): 93 s to 1.8 min each on 16 vCPUs (AMD EPYC).", "PBEsol+U single point, 6 runs (15 atoms, 18 k-points, spin-polarised): 10 to 16 s each on 4 vCPUs (AMD EPYC), summing to 79 s.", "PBEsol+U search for the lowest filling of the orbitals (15 atoms, 18 k-points, spin-polarised, light settings): 75 s on 4 vCPUs (AMD EPYC).", "Together these used 64 vCPU-minutes."]}}